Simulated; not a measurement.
{"formula": "FeCoP", "space_group": "P4/nmm", "property": "electric field gradients and quadrupole couplings", "method": {"name": "r²SCAN", "program": "dft", "known_error": "In our tests on 74 crystals, none a known magnet or with a U, 83 quadrupole couplings lay typically 10% from the measured ones, but small ones can be far off, and in four salts with nearly degenerate d orbitals Fe's Mössbauer splittings were mostly 1.6 to 3 times too large."}, "notes": ["The gradients are for atoms at rest. Vzz is the tensor's principal value of largest size. A coupling is the size of eQVzz/h, for the isotope's tabulated quadrupole moment Q (Stone, IAEA, INDC(NDS)-0833, 2021).", "The gradients are those of the magnetic state, whose order, uneven filling of the orbitals or slight distortion can give a site a gradient or an asymmetry that the structure's symmetry forbids. Where it makes a site's atoms differ, the largest is given. An NQR line leaves out the hyperfine field of that order, which would split it.", "The remaining notes are on the crystal's structure and ground state.", "r²SCAN puts the magnetic metals Cr, Fe and Co too low in energy beside many of their compounds, so one that has been made can seem unstable, most of all where that element is among its competing phases.", "r²SCAN can give a metal moments that are too large, or that the real one lacks, and can choose the wrong order."], "caution": "Some of these results are doubtful; see the notes after them.", "values": {"sites": {"Fe": {"Vzz_1e21_V_per_m2": -4.89, "asymmetry": 0.0}, "Co": {"Vzz_1e21_V_per_m2": 1.64, "asymmetry": 0.0, "Vzz_axis": "along c", "isotope": "59Co", "quadrupole_coupling_size_MHz": 16.7, "highest_NQR_line_MHz": 3.57}, "P": {"Vzz_1e21_V_per_m2": -3.13, "asymmetry": 0.0}}}, "structure": {"origin_choice": 2, "cell": {"a": 3.475, "c": 5.567}, "sites": [["Fe", "2c", 0.25, 0.25, 0.3596], ["Co", "2a", 0.75, 0.25, 0], ["P", "2c", 0.25, 0.25, 0.7558]], "relaxed_in": "r²SCAN", "starting_structure": "a calculated one from the Alexandria database"}, "ground_state": {"method": "r²SCAN", "program": "dft", "energy_above_hull_meV_per_atom": 48, "magnetic_order": "antiferromagnetic"}, "notes_on_the_results": {"notes": ["By Löwdin's projections, Co's d orbitals hold 8.05 electrons, and dxy + dx²−y² − (dxz + dyz)/2 − dz² is 0.00, with z along the axis of Vzz. These counts move charge from anions to cations, so they compare only between sites with like neighbours, and to about 0.03 electron. A positive imbalance makes Vzz more positive, but uneven p orbitals, which aren't counted, often outweigh it.", "At Fe and P, a coarser mesh of k-points may change the gradient by up to a quarter, or by 0.04 × 10²¹ V/m² where it is small.", "The remaining notes are on the crystal's structure and ground state.", "The crystal lies 48 meV per atom above another structure of this formula, one from the Materials Project in space group Pnma."]}, "run_times": {"this_property": ["r²SCAN single point with electric field gradients, 2 runs (12 atoms, spin-polarised): 28 s (600 k-points) and 40 s (1,296 k-points) on 16 vCPUs (Intel Xeon).", "r²SCAN single point (12 atoms, 600 k-points, spin-polarised): 18 s on 16 vCPUs (Intel Xeon).", "Together these used 23 vCPU-minutes."]}}